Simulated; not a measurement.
{"formula": "K3Cu2NiF9", "space_group": "C2", "property": "orbital make-up of the electronic states", "method": {"name": "r²SCAN+U (U = 3 eV on Cu and 2.4 eV on Ni), with Löwdin's projections of the states", "program": "our DFT code", "known_error": "In our tests on eleven compounds of Cr to Ni, VASP's U, which acts on other orbitals than our DFT code's, gave the d states 1 to 9 points more of the valence edge, in one made the lowest empty state another band's, and moved the d states' centre up by up to 0.4 eV and the anion's p down by up to 0.6 in the five where those were compared, while another choice of orbitals often changes a share by 10 to 60% of itself."}, "notes": ["Our DFT code projects the states on free atoms' orbitals, made orthogonal by Löwdin's method, and our own script averages over energy, so counts and shares are approximate.", "A shell's centre is the mean energy of the middle 80% of its filled states, over all its element's atoms, and its marks are the means around their 10% and 90% points. Its count includes its share of the bonds, so a formally empty shell has one too.", "What a shell has below the lowest energy that is counted, as in the 2s bands of N, O and F, is left out, so its count can be short.", "Energies are from the valence-band top, and states are counted down to −12 eV, or −17 for K 3p. A shell may have gaps between its marks, so its centre is a mean and needn't be a level. Weight in a distant band can pull a mark far out, and the centre too.", "The U lowers the filled states of the shell that it acts on and raises the empty ones, so these figures depend on its size.", "The shares of the highest filled and the lowest empty state are means over any states that are degenerate with them. Those within 0.3 eV can differ, since a flatter band nearby can outweigh that state.", "The rest of the states lies in shells that aren't named, such as most elements' outer s, or in no orbital, as between the atoms. Most metals' empty p shells aren't projected on, so their neighbours' counts and shares take in part of that weight.", "The remaining notes are on the crystal's structure and ground state.", "In our tests on five chlorides and bromides, the gap in r²SCAN with a U was up to 1.5 eV too narrow. We have tested no fluoride, whose gap may be several eV too narrow.", "r²SCAN+U can choose the wrong magnetic order, or give one to a crystal that really has none.", "Where Cu is beyond divalent, the gap and the moments can be false: r²SCAN with a U gave both to LaCuO₃, whose films are paramagnetic metals (Wang et al., arXiv:2504.07369, 2025).", "With a U, an order of the d orbitals can distort a crystal far more than it really does."], "caution": "The crystal's structure or ground state is in some doubt; see the notes after the results.", "values": {"filled_shells": {"K 3p": {"electrons_per_atom": 6.0, "centre_eV": -11.05, "lower_mark_eV": -11.1, "upper_mark_eV": -11.0}, "Cu 3d": {"electrons_per_atom": 9.1, "centre_eV": -3.2, "lower_mark_eV": -5.4, "upper_mark_eV": -1.3}, "Ni 3d": {"electrons_per_atom": 8.1, "centre_eV": -2.11, "lower_mark_eV": -5.0, "upper_mark_eV": -0.7}, "F 2p": {"electrons_per_atom": 5.8, "centre_eV": -3.14, "lower_mark_eV": -5.2, "upper_mark_eV": -1.6}}, "shares_within_0.3_eV_of_the_valence_band_top_percent": {"F 2p": 45, "Cu 3d": 42, "Ni 3d": 10, "the rest": 2}, "shares_within_0.3_eV_of_the_conduction_band_bottom_percent": {"Cu 3d": 78, "F 2p": 17, "Ni 3d": 1, "the rest": 4}, "shares_of_the_highest_filled_state_percent": {"F 2p": 47, "Cu 3d": 39, "Ni 3d": 12, "the rest": 2}, "shares_of_the_lowest_empty_state_percent": {"Cu 3d": 81, "F 2p": 13, "the rest": 6}}, "structure": {"cell": {"a": 9.786, "b": 5.747, "c": 6.987, "beta": 90.95}, "sites": [["K", "2a", 0, 0, 0], ["K", "4c", 0.1674, 0.5155, 0.6661], ["Cu", "4c", 0.1647, 0.5045, 0.169], ["Ni", "2b", 0, 0.0216, 0.5], ["F", "2a", 0, 0.4864, 0], ["F", "4c", 0.0786, 0.7826, 0.3344], ["F", "4c", 0.0847, 0.2765, 0.3346], ["F", "4c", 0.1696, 0.0204, 0.6647], ["F", "4c", 0.243, 0.7218, 0.0013]], "relaxed_in": "r²SCAN+U (U = 3 eV on Cu and 2.4 eV on Ni)", "starting_structure": "a calculated one from the Alexandria database"}, "ground_state": {"method": "r²SCAN+U", "program": "our DFT code", "energy_above_hull_meV_per_atom": 10, "magnetic_order": "antiferromagnetic"}, "notes_on_the_results": {"notes": ["The highest energy at which K 3p holds most of the states is −10.90 eV, and the next band begins 4.20 eV above that.", "The remaining notes are on the crystal's structure and ground state.", "The crystal's relaxation began in space group P-3m1 with 15 atoms in the primitive cell, and didn't keep that symmetry.", "In rougher runs, whose k-points may differ, another magnetic order lies only 2.5 meV per Cu or Ni atom above the one that is given, and has a gap in r²SCAN+U that is about 0.3 eV narrower.", "The electrons with a U may settle in several states, and this is the lowest that a search found in this cell."]}, "run_times": {"this_property": ["Our DFT code, r²SCAN+U single point with density of states (30 atoms, 75 k-points, 484-point k-mesh for the density of states, spin-polarised): 2.9 min on 16 vCPUs (Intel Xeon)."]}}